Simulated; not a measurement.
{"formula": "Li3Tb2YSe6", "space_group": "C2/m", "property": "relaxed structure and formation energy", "method": {"name": "r²SCAN", "program": "our DFT code", "known_error": "On compounds of trivalent lanthanides with 4f in the core in our tests, it missed measured volumes by 1.5% and five formation enthalpies by 0.1 eV per atom on average. Its competing phases and elements may have used any of our builds. Put on one zero, their energies agreed within 0.13 meV per atom in nine of ten, but about one magnetic run in fifty ended in another state."}, "notes": ["A learned potential took the relaxation's first steps, and DFT finished it. No distortion of lower symmetry was looked for, except any that an order of spins or orbitals brings, so the crystal may be unstable against one.", "The hull is built from a list of measured and predicted phases of these elements, in the same method. Most of those were relaxed by a learned potential and then loosely by DFT, which in a few left the potential's cell as it was.", "A label such as Li1 counts that element's sites, in the structure's order.", "The formation energy is relative to bcc Li, hcp Tb (taken without spin, though weak 5d moments would lower that metal by about 20 meV per atom in r²SCAN with 4f frozen), hcp Y (ferromagnetic in r²SCAN, unlike the real metal; the moments lower that metal by about 40 meV per Y atom) and trigonal Se.", "Our list of phases has no other structure of this formula, so none was compared.", "Tb is calculated as trivalent, with its 4f electrons held in the core, so their moment and levels are left out. Its PAW file is pslibrary's, regenerated with an added f projector that was set by agreement with VASP.", "Holding 4f in the core leaves false steps in formation energy from one lanthanide to the next. The energy above the hull mostly cancels these steps. A frozen 4f shell overstates the lanthanides' contraction. In our r²SCAN tests against measured cells, insulators' volumes were typically 2% too large with Pr or Nd and 1 to 2% too small with Dy to Tm, against 0.5% too large with Y, La or Lu.", "The gap in r²SCAN is typically 20 to 30% too narrow, by our tests."], "values": {"formation_energy_eV_per_atom": -1.961, "energy_above_hull_meV_per_atom": 0, "band_gap_eV": 1.94, "gap_is_direct": false, "least_direct_gap_eV": 2.49, "density_g_per_cm3": 5.35, "volume_Å3_per_atom": 23.3, "magnetic_order_without_4f_moments": "none", "dimensions_of_bonding": 3, "is_polar": false, "nearest_neighbours_Å": {"Li–Se": 2.84, "Y–Se": 2.86, "Tb–Se": 2.87}, "neighbours": {"Li1": "6 Se at 2.85 Å [LiSe₆ octahedron]", "Li2": "6 Se (2 at 2.84, 2 at 2.85 and 2 at 2.86 Å) [LiSe₆ octahedron]", "Tb": "6 Se at 2.87 Å [TbSe₆ octahedron]", "Y": "6 Se at 2.86 Å [YSe₆ octahedron]", "Se1": "3 Li (2 at 2.84 and 1 at 2.85 Å), 1 Y at 2.86 Å and 2 Tb at 2.87 Å", "Se2": "3 Li (2 at 2.85 and 1 at 2.86 Å), 1 Y at 2.86 Å and 2 Tb at 2.87 Å"}, "lowest_mixture_of_other_formulas": [{"formula": "LiTbSe2", "space_group": "R-3m", "share_of_atoms": 0.667, "formation_energy_eV_per_atom": -1.961, "structure_is_from": "the Materials Project"}, {"formula": "LiYSe2", "space_group": "R-3m", "share_of_atoms": 0.333, "formation_energy_eV_per_atom": -1.961, "structure_is_from": "the Materials Project"}], "energy_above_that_mixture_meV_per_atom": 0}, "structure": {"cell": {"a": 7.051, "b": 12.211, "c": 6.906, "beta": 109.9}, "sites": [["Li", "2a", 0, 0, 0], ["Li", "4g", 0, 0.3337, 0], ["Tb", "4h", 0, 0.1667, 0.5], ["Y", "2d", 0, 0.5, 0.5], ["Se", "4i", 0.2513, 0, 0.7519], ["Se", "8j", 0.2496, 0.1663, 0.2479]], "relaxed_in": "r²SCAN", "before_relaxation": {"source": "a calculated one from the Alexandria database", "space_group": "C2/m", "cell": {"a": 7.071, "b": 12.248, "c": 6.916, "beta": 109.93}, "sites": [["Li", "2a", 0, 0, 0], ["Li", "4g", 0, 0.3336, 0], ["Tb", "4h", 0, 0.1667, 0.5], ["Y", "2d", 0, 0.5, 0.5], ["Se", "4i", 0.2521, 0, 0.7538], ["Se", "8j", 0.249, 0.1663, 0.246]]}}, "notes_on_the_results": {"notes": ["Through its 6 Se, each Li shares edges with 6 Li, 4 Tb and 2 Y, and corners with 4 Tb and 2 Y. Through its 6 Se, Tb shares edges with 6 Li, 3 Tb and 3 Y, and corners with 6 Li. Through its 6 Se, Y shares edges with 6 Li and 6 Tb, and corners with 6 Li.", "No moments survive from a start with parallel spins.", "The band gap is indirect, from Γ to the zone-boundary point k = (0, 1, 0). The least direct gap lies at the zone-boundary point k = (0.5, 0.5, −0.5). Here k is in the reciprocal axes of the conventional cell."]}, "run_times": {"relaxation_and_ground_state": ["The learned potential PET-OMat, first guess at the structure, which DFT may not use (12 atoms): 17 s on 4 vCPUs (Intel Xeon).", "Our DFT code, r²SCAN single point, 2 runs (12 atoms): 25 s (36 k-points, spin-polarised) and 41 s (135 k-points) on 4 vCPUs (Intel Xeon).", "Our DFT code, r²SCAN relaxation (12 atoms, 36 k-points, 6 steps): 31 s on 4 vCPUs (Intel Xeon).", "Our DFT code, r²SCAN single point with band energies (12 atoms, 36 k-points, bands at 65 k-points): 11 s on 16 vCPUs (Intel Xeon).", "Our DFT code, r²SCAN single point with band energies, 3 runs (12 atoms, 36 k-points): from 19 s (bands at 15 k-points) to 35 s (bands at 32 k-points) on 4 vCPUs (Intel Xeon), summing to 79 s.", "Together these used 16 vCPU-minutes."]}}